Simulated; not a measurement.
{"property": "core-level binding energies and their shifts (XPS)", "surface": "Si(100)-(2×1), with one NH₂ and one H on each dimer, and every NH₂ on the same side of the row", "species": "What this step leaves on the surface.", "step": "First ligand exchange, on Si(100)-(2×1), with one NH₂ and one H on each dimer, and every NH₂ on the same side of the row: MoO₂Cl₂ binds at N–H and loses Cl as HCl", "equation": "N–H* + MoO₂Cl₂ → N–MoO₂Cl* + HCl", "notation": "A star marks what is bound to the surface.", "molecules": ["MoO₂Cl₂, dichlorodioxomolybdenum", "HCl, hydrogen chloride"], "structure_from": "r²SCAN+rVV10 in our DFT code relaxed it, after a search with a learned potential. In that functional the step's energy is -0.01 eV, where a negative one is downhill. That doesn't show that the step occurs, and the product may have lower forms.", "series": ["Core levels after a step on several surfaces: MoO₂Cl₂ binds at X–H and loses Cl as HCl, changing the surface"], "slab": "The slab was cut from the bulk crystal, with 7 atomic layers and an H-capped back. The lowest 2 layers and their H are held. The top's arrangement is the lowest in DFT of several that annealing with the learned potential PET-MAD-S proposed. Here its cell has 56 Si, 4 N, 27 H, Mo, 2 O and Cl in all, on 1.18 nm², which makes 0.85 of the added species per nm².", "definition": "A binding energy is the energy that takes one electron out of that atom's core shell, with the other electrons relaxed and the nuclei held, as in the main line of an X-ray photoelectron spectrum (XPS). It counts from the clean face's vacuum level, with the substrate's own lines held where they are on the clean face, as spectra are aligned in practice. A measured spectrum counts from the sample's Fermi level, and so lies several eV lower, so it's the distances between the lines here, the substrate's included, that compare with one. A shift is this line less the other, so that a positive one is a higher binding energy. Its initial-state part is the change in the depth of the shell's Kohn–Sham level without a hole, and its final-state part is the rest, which is negative where the hole is better screened. Satellites, multiplets and vibrations are left out.", "method": "Plane-wave PAW DFT in VASP 6.6.1, in r²SCAN, HSE06 and PBEsol, all on that one structure, with a cutoff of 450 eV, real-space projectors, Gaussian smearing of 0.05 eV, a shifted 2×2 mesh, and the Coulomb kernel cut off across the vacuum. The PAW files are Si_GW, N_GW, H, Mo_sv, O and Cl_GW. Each energy is the difference of two self-consistent total energies, with and without the hole (ΔSCF). The hole is spherical and has no spin, and the rest of the core is frozen. The runs have no spin. The electron leaves the slab. Our own classical correction turns the thin slab, with a hole in every cell, into a thick solid with one hole. It treats the hole as a charge in a layered dielectric (after Komsa and Pasquarello, Phys. Rev. Lett. 110, 095505, 2013), whose permittivity is the slab's own answer to a field in r²SCAN. With a hole the bands' fillings are held, with few or no empty bands, so VASP's warnings of too few bands and of their order are expected. The energy is minimised until a step gains under 3 meV, or for at most 16 steps (twice, if those still gain over 30), in PBEsol from the ground state's orbitals, and then in each other functional from the last one's. That aims at the state which grows out of the ground state, though where the hole pulls an empty level down, electrons can drift into it. HSE06 took one point of that mesh, plus r²SCAN's change from there to the whole mesh. Charges are Bader's, from critic2, and count the hole's own. They're only a rough guide to a shift, since a hole makes its atom's basin swell, and the border between two atoms of one element moves easily. So a species' gain of Bader electrons overstates what the hole draws from the slab, most of all where its atom is bonded to the surface. A bond here is a distance within about 0.4 Å of the sum of two covalent radii.", "scale": "", "known_errors": "Our lab check was on bare and ended faces of Si, Ge, diamond and SiC, small organic molecules on Si and Ge, and bare III–V faces. r²SCAN missed 31 measured shifts between two lines of one element in one sample by 0.12 eV on average, or 25% of their mean size (HSE06 by 0.12 eV and PBEsol by 0.14 eV), and by 0.6 at most, and had the right sign in 24 of the 25 of 0.2 eV or more. It missed 6 distances between lines of unlike elements by 0.17 eV on average, or 0.06% (HSE06 by 0.16 eV and PBEsol by 0.24 eV), and by 0.3 at most. In a change of those from one species or surface to another it missed by 0.23 eV, or 25% of the changes' mean size. That met our own marks. It had no case like this one, with such a species on this sort of substrate, so these values' errors may be larger. A transition metal's own line in a compound is less sure: r²SCAN missed 6 measured shifts of Ti, Cr, Fe and Co between gases by 0.45 eV on average, or 18% (HSE06 by 0.30 eV). The scale of Mo is set in a metallic crystal, and carries over to other materials less well. On such scales r²SCAN's binding energies of gases were off from measurements by -0.1 to +0.1 eV for Sn, -1.2 to -0.3 eV for Ti, -1.1 to -0.3 eV for Cr, +0.3 to +0.4 eV for Fe and +0.2 to +0.9 eV for Co (at most 0.3%), and no other element was tested. A distance between such a line and another element's has that error too, and shifts between like compounds should be surer. On the molecules by which we chose the PAW files, r²SCAN's shifts differed on average from those of all-electron PySCF, whose whole core relaxes, by 0.17 eV for Mo (3%; 4 molecules; 0.04 eV in the final-state part alone), 0.09 eV for Cl (3%; 7 molecules; 0.03 eV in the final-state part alone), 0.03 eV for O (2%; 8 molecules; 0.05 eV in the final-state part alone), 0.04 eV for N (1%; 8 molecules; 0.02 eV in the final-state part alone) and 0.18 eV for Si (7%; 6 molecules; 0.11 eV in the final-state part alone). In tests on a few insulators and semiconductors, a line moved by 0.03 eV on average and 0.16 at most with the holes twice as far apart, at the same coverage (21 holes, in PBEsol); by 0.03 eV on average and 0.10 at most with a thicker slab (9 holes, in PBEsol); by 0.01 eV on average and 0.08 at most with a finer k-mesh (15 holes, in PBEsol); by 0.03 eV on average and 0.13 at most with a cutoff of 600 eV and exact projectors (9 holes, in r²SCAN). No shift of a surface species from a free molecule was checked against measurements, and such a one also has the error of the face's vacuum level. The lines are for this coverage, and include the field of the species in the other cells. In three PBEsol tests outside metals, a quarter of the coverage moved a line by 0.14 to 0.37 eV, or 14 to 27% of the species' change to the vacuum level. A line also depends on its structure: bonds 0.02 Å shorter moved one molecule's Hf 4f by 0.22 eV.", "substrate": {"about": "Its own lines are of a hole on one atom near the clean slab's middle, which is only 6 Å under its outermost atoms, moved by their initial-state shifts to the mean of that element's atoms there.", "binding_energy_eV": {"Si 2p3/2": {"r²SCAN": 103.25, "HSE06": 103.36, "PBEsol": 103.39}}, "standard_deviation_of_those_atoms'_levels_in_r²SCAN_eV": {"Si": 0.16}, "electronic_permittivity_in_the_slab's_middle_in_r²SCAN": 11.4, "change_of_the_vacuum_level_from_the_clean_face's_in_r²SCAN_eV": 0.49}, "lines": [{"line": "Mo 3d5/2", "atom": "Mo1", "which_is": "Mo in ClMoO2, bonded to 2 O and Cl, and to N of the surface", "atoms_like_it_with_itself": 1, "bond_lengths_ang": {"O": [1.69, 1.7], "Cl": [2.28], "surface N": [1.91]}, "height_over_the_clean_face's_outermost_heavy_atom_ang": 1.0, "doubt": "Its energy was slow to settle, probably as electrons drifted into a level that the hole pulls down. So every functional's value may include some or all of that transfer, and a measured line may be split, or lie higher. The functionals differ by over 1 eV, which is far more than usual.", "binding_energy_eV": {"r²SCAN": 235.61, "HSE06": 236.37, "PBEsol": 235.21}, "shifts": [{"from": "free MoO2Cl2's Mo bonded to 2 O and 2 Cl", "eV": {"r²SCAN": -4.0, "HSE06": -3.9, "PBEsol": -3.93}, "initial-state_part_in_r²SCAN_eV": -1.46, "final-state_part_in_r²SCAN_eV": -2.54}], "in_r²SCAN": {"bader_charge_without_and_with_the_hole_e": [2.45, 2.09], "species'_gain_of_bader_electrons_with_the_hole": 0.73, "correction_for_the_hole's_images_already_included_eV": 2.68}}, {"line": "Cl 2p3/2", "atom": "Cl2", "which_is": "Cl in ClMoO2, bonded to Mo", "atoms_like_it_with_itself": 1, "bond_lengths_ang": {"Mo": [2.28]}, "height_over_the_clean_face's_outermost_heavy_atom_ang": 2.8, "doubt": "Its energy was slow to settle, probably as electrons drifted into a level that the hole pulls down. So every functional's value may include some or all of that transfer, and a measured line may be split, or lie higher. ", "binding_energy_eV": {"r²SCAN": 203.66, "HSE06": 203.75, "PBEsol": 203.62}, "shifts": [{"from": "free MoO2Cl2's Cl bonded to Mo", "eV": {"r²SCAN": -2.89, "HSE06": -2.84, "PBEsol": -2.95}, "initial-state_part_in_r²SCAN_eV": -1.37, "final-state_part_in_r²SCAN_eV": -1.52}], "in_r²SCAN": {"bader_charge_without_and_with_the_hole_e": [-0.54, 0.1], "species'_gain_of_bader_electrons_with_the_hole": 0.35, "correction_for_the_hole's_images_already_included_eV": 3.16}}, {"line": "O 1s", "atom": "O3", "which_is": "O in ClMoO2, bonded to Mo", "atoms_like_it_with_itself": 2, "bond_lengths_ang": {"Mo": [1.7]}, "height_over_the_clean_face's_outermost_heavy_atom_ang": 0.0, "doubt": "Its energy was slow to settle, probably as electrons drifted into a level that the hole pulls down. So every functional's value may include some or all of that transfer, and a measured line may be split, or lie higher. ", "binding_energy_eV": {"r²SCAN": 535.03, "HSE06": 535.1, "PBEsol": 535.09}, "shifts": [{"from": "free MoO2Cl2's O bonded to Mo", "eV": {"r²SCAN": -3.36, "HSE06": -3.34, "PBEsol": -3.37}, "initial-state_part_in_r²SCAN_eV": -1.42, "final-state_part_in_r²SCAN_eV": -1.94}], "in_r²SCAN": {"bader_charge_without_and_with_the_hole_e": [-0.86, -0.58], "species'_gain_of_bader_electrons_with_the_hole": 0.41, "correction_for_the_hole's_images_already_included_eV": 2.82}}, {"line": "N 1s", "atom": "N4", "which_is": "surface N bonded to H and Si, and to Mo of the species", "atoms_like_it_with_itself": 1, "bond_lengths_ang": {"H": [1.03], "Si": [1.77], "species Mo": [1.91]}, "hydrogen_bonds": ["donated to N, 2.23 Å from the H"], "height_over_the_clean_face's_outermost_heavy_atom_ang": -0.1, "binding_energy_eV": {"r²SCAN": 402.29, "HSE06": 402.39, "PBEsol": 402.32}, "in_r²SCAN": {"bader_charge_without_and_with_the_hole_e": [-1.6, -1.4], "correction_for_the_hole's_images_already_included_eV": 2.82}}], "agreement_of_the_functionals": {"shifts_whose_sign_they_agree_on": 3, "shifts_whose_sign_they_disagree_on": 0, "their_mean_span": "0.08 eV, or 2% of the shifts' mean size"}, "clean_face's_top_atoms'_binding_energies_in_r²SCAN_eV": ["N bonded to 2 H and Si, 0.0 Å deep: 402.50"], "structure": {"about": "In Å, with z along the outward normal. The atoms with lines are numbered, and the rest of the species and the slab's nearest atoms follow.", "cell_ang": [[10.872, 0.0, 0.0], [0.0, 10.872, 0.0], [0.0, 0.0, 24.0]], "atoms": ["Mo1 0.00 0.00 0.00", "Cl2 -0.07 -1.38 1.81", "O3 -1.37 -0.19 -1.00", "N4 1.56 -0.28 -1.06", "O 0.09 1.59 0.57", "H 2.35 0.32 -0.78", "Si 1.81 -0.90 -2.70", "H -1.78 -2.46 -0.70", "H -1.60 2.53 -1.23", "H -4.36 -0.28 -1.24", "N -1.13 -3.19 -0.94", "N 3.82 1.98 -1.01", "H 3.06 2.65 -0.92", "Si 2.71 0.87 -3.96", "H -1.08 -3.89 -0.21", "Si -2.89 1.03 -3.84", "Si 3.50 -2.62 -2.68", "Si -1.97 2.84 -2.64", "Si -0.03 -1.83 -3.83", "H 3.86 -2.97 -1.27"]}, "run_times": ["the ground state of a slab in VASP, in PBEsol and then r²SCAN, with its answer to a field (91 atoms): 798 s on 16 vCPUs (AMD EPYC).", "the ground state of a slab in VASP, in PBEsol and then r²SCAN and then HSE06 (91 atoms): 726 s on 16 vCPUs (AMD EPYC).", "a core hole of a slab in VASP, in PBEsol and then r²SCAN, 4 runs (91 atoms): 309 to 564 s each on 16 vCPUs (AMD EPYC).", "a core hole of a slab in VASP, in PBEsol and then r²SCAN and then HSE06, 4 runs (91 atoms): 335 to 530 s each on 16 vCPUs (AMD EPYC, Intel Xeon)."]}